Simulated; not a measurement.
{"formula": "K4P21I", "space_group": "Cmcm", "property": "band gap under pressure", "method": {"name": "r²SCAN+rVV10, from cells of slightly less and more volume with the shape and atoms relaxed, at 0 K", "program": "dft", "known_error": "In our tests of r²SCAN on nine mostly stiff crystals without moments, the gap's dE/d ln V was on average 1.0 eV from the measured one and its dE/dP 7 meV per GPa, though a soft crystal's error per GPa can be many times that."}, "notes": ["The slopes leave out spin–orbit coupling, which can change them.", "The remaining notes are on the crystal's structure and ground state.", "The gap in r²SCAN+rVV10 is typically 20 to 30% too narrow, by our tests."], "values": {"gap_slope_with_pressure_meV_per_GPa": -154, "gap_slope_with_log_volume_eV": 2.83, "least_direct_gap_slope_with_log_volume_eV": 2.23, "hydrostatic_bulk_modulus_GPa": 18.4}, "structure": {"cell": {"a": 21.839, "b": 12.762, "c": 9.739}, "sites": [["K", "8e", 0.1209, 0, 0], ["K", "8g", 0.0866, 0.3347, 0.25], ["P", "4c", 0, 0.5352, 0.25], ["P", "8f", 0, 0.3543, 0.5843], ["P", "8g", 0.1749, 0.5495, 0.25], ["P", "8g", 0.2193, 0.2261, 0.25], ["P", "8g", 0.227, 0.0582, 0.25], ["P", "16h", 0.0745, 0.2423, 0.6337], ["P", "16h", 0.1509, 0.3433, 0.5743], ["P", "16h", 0.2208, 0.2172, 0.583], ["I", "4c", 0, 0.0939, 0.25]], "relaxed_in": "r²SCAN+rVV10", "starting_structure": "a measured one from the Crystallography Open Database"}, "ground_state": {"method": "r²SCAN+rVV10", "program": "dft", "energy_above_hull_meV_per_atom": 0, "band_gap_eV": 1.27, "band_gap_with_spin_orbit_eV": 1.27, "magnetic_order": "none"}, "notes_on_the_results": {"notes": ["With 2% less and more volume (steps of 0.02 in ln V), and the shape and atoms relaxed, the pressure changes by +0.39 and −0.34 GPa, which is a bulk modulus of 18.4 GPa. Each 1% of volume changes a by 0.10%, b by 0.67% and c by 0.22%.", "The r²SCAN+rVV10 gap changes by −59 meV when squeezed and by +55 meV when stretched, so dE/d ln V is 2.83 eV and dE/dP is −153.7 meV per GPa.", "The least direct gap changes by −47 meV when squeezed and by +42 meV when stretched, so its dE/d ln V is 2.23 eV and its dE/dP is −120.9 meV per GPa."]}, "run_times": {"this_property": ["r²SCAN+rVV10 relaxation in a fixed cell, 6 runs (52 atoms, 36 k-points): from 23 s (1 step) to 1.7 min (6 steps) on 16 vCPUs, summing to 7.1 min.", "r²SCAN+rVV10 single point with band energies, 3 runs (52 atoms, 8 k-points, bands at 16 k-points): 15 to 34 s each on 16 vCPUs, summing to 69 s.", "Together these used 2.2 vCPU-hours."]}}